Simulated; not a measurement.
{"formula": "Cu4NiSi2S7", "space_group": "P1", "property": "phonon spectrum", "method": {"name": "harmonic phonons by finite displacements in r²SCAN", "program": "The DFT code for the forces and phonopy 4.13 for the interpolation, with our own scripts for the force constants and sums", "known_error": "In our tests of r²SCAN on magnetic insulators, mostly with a U, the highest optical frequency at Γ, without any longitudinal shift, was typically 1% from the measured one and at worst 35% (17 crystals), and the entropy, which lacks the spins' part, up to 22% too low (4)."}, "notes": ["The force constants are from frozen waves at 8 distinct wavevectors, on a superlattice that is at least 10 Å across.", "The k-mesh stands for a supercell 38 Å across, and not the 48 or more that we aim at in a metal, to keep within our limits on one calculation's memory and time.", "The sums over the modes are given whether or not the crystal survives to each temperature, and leave out anharmonicity, thermal expansion and the spins' part.", "An instability between the calculated wavevectors could be missed, as could a weak one to a uniform strain.", "The Debye temperature is that of a Debye spectrum with the same mean frequency, and can lie far from the usual one, which rests on the sound waves.", "The dispersion's lines are in the reciprocal axes of the conventional cell, and run from Γ up to the wave that doubles the primitive cell. A point with * is interpolated, which is least sure for the lowest branches, and can make a real mode imaginary. Without the LO–TO splitting, its longitudinal modes may be too low at ζ = 0, and any interpolated point is less sure.", "Wavevectors q are in the reciprocal axes of the conventional cell.", "The remaining notes are on the crystal's structure and ground state.", "r²SCAN can choose the wrong magnetic order, or give one to a crystal that really has none."], "caution": "Some of these results are doubtful; see the notes after them.", "structure": {"cell": {"a": 5.259, "b": 6.297, "c": 8.149, "alpha": 97.34, "beta": 91.12, "gamma": 114.22}, "sites": [["Cu", "1a", 0, 0, 0], ["Cu", "1a", 0.13, 0.2935, 0.4271], ["Cu", "1a", 0.4179, 0.8525, 0.2955], ["Cu", "1a", 0.5774, 0.1567, 0.7214], ["Ni", "1a", 0.3073, 0.6054, 0.8704], ["Si", "1a", 0.7184, 0.4239, 0.1436], ["Si", "1a", 0.8825, 0.7225, 0.5755], ["S", "1a", 0.0859, 0.7016, 0.0808], ["S", "1a", 0.2361, 0.0014, 0.507], ["S", "1a", 0.4003, 0.3008, 0.9424], ["S", "1a", 0.5589, 0.5693, 0.3618], ["S", "1a", 0.6937, 0.8561, 0.7685], ["S", "1a", 0.8019, 0.1437, 0.2093], ["S", "1a", 0.9748, 0.4462, 0.6494]], "relaxed_in": "r²SCAN", "starting_structure": "a measured one from the Crystallography Open Database"}, "values": {"has_imaginary_modes": false, "highest_frequency_cm-1": 540, "optical_frequencies_at_gamma_cm-1": [77, 80, 85, 88, 92, 99, 102, 111, 117, 126, 131, 134, 178, 191, 196, 202, 209, 236, 262, 272, 281, 284, 286, 288, 292, 304, 310, 313, 320, 323, 331, 363, 371, 424, 463, 499, 503, 522, 531], "frequencies_at_zone_boundary_cm-1": {"q = (0, 0, 1/2)": [50, 55, 63, 66, 81, 85, 89, 92, 98, 103, 107, 114, 124, 128, 136, 169, 180, 189, 204, 215, 234, 264, 270, 278, 281, 287, 291, 293, 305, 311, 316, 322, 325, 328, 365, 373, 434, 462, 494, 509, 522, 533], "q = (1/2, 1/2, 1/2)": [65, 73, 74, 75, 79, 82, 87, 91, 101, 105, 106, 118, 128, 130, 143, 182, 195, 199, 201, 207, 235, 249, 268, 274, 279, 283, 292, 300, 304, 308, 310, 317, 326, 331, 368, 373, 420, 462, 502, 506, 529, 532], "q = (0, 1/2, 1/2)": [67, 70, 76, 79, 82, 84, 86, 92, 100, 105, 115, 118, 122, 131, 141, 169, 192, 199, 207, 218, 241, 252, 267, 275, 279, 282, 292, 298, 304, 308, 309, 317, 323, 327, 361, 370, 428, 463, 495, 511, 532, 540], "q = (0, 1/2, 0)": [68, 71, 76, 79, 81, 83, 85, 98, 102, 104, 111, 118, 123, 131, 137, 174, 200, 205, 209, 212, 229, 251, 268, 278, 280, 287, 290, 293, 301, 308, 311, 318, 319, 332, 362, 371, 425, 463, 501, 505, 534, 537], "q = (1/2, 0, 1/2)": [68, 70, 76, 78, 79, 81, 87, 88, 98, 99, 105, 114, 127, 134, 148, 180, 194, 199, 204, 207, 235, 250, 266, 275, 276, 286, 294, 297, 303, 308, 314, 318, 327, 332, 368, 372, 421, 463, 501, 508, 529, 536], "q = (1/2, 1/2, 0)": [68, 74, 76, 77, 79, 83, 85, 92, 98, 107, 114, 116, 121, 139, 141, 176, 188, 195, 205, 211, 237, 250, 267, 274, 276, 281, 294, 296, 306, 311, 315, 317, 320, 331, 366, 374, 425, 461, 495, 513, 529, 533], "q = (1/2, 0, 0)": [69, 73, 74, 78, 79, 81, 87, 91, 98, 107, 109, 114, 120, 141, 143, 176, 187, 197, 202, 214, 236, 251, 267, 273, 275, 281, 292, 294, 303, 311, 314, 321, 325, 335, 364, 373, 426, 461, 497, 511, 530, 533]}, "dispersion_cm-1": {"(ζ, 0, 0)": {"ζ = 0": [0, 0, 0, 77, 80, 85, 88, 92, 99, 102, 111, 117, 126, 131, 134, 178, 191, 196, 202, 209, 236, 262, 272, 281, 284, 286, 288, 292, 304, 310, 313, 320, 323, 331, 363, 371, 424, 463, 499, 503, 522, 531], "ζ = 1/4*": [48, 56, 74, 79, 80, 84, 88, 93, 97, 100, 112, 115, 122, 127, 139, 177, 188, 190, 203, 215, 237, 257, 270, 276, 279, 284, 289, 294, 304, 310, 315, 319, 326, 332, 365, 371, 426, 462, 499, 507, 526, 532], "ζ = 1/2": [69, 73, 74, 78, 79, 81, 87, 91, 98, 107, 109, 114, 120, 141, 143, 176, 187, 197, 202, 214, 236, 251, 267, 273, 275, 281, 292, 294, 303, 311, 314, 321, 325, 335, 364, 373, 426, 461, 497, 511, 530, 533]}, "(0, ζ, 0)": {"ζ = 0": [0, 0, 0, 77, 80, 85, 88, 92, 99, 102, 111, 117, 126, 131, 134, 178, 191, 196, 202, 209, 236, 262, 272, 281, 284, 286, 288, 292, 304, 310, 313, 320, 323, 331, 363, 371, 424, 463, 499, 503, 522, 531], "ζ = 1/4*": [42, 49, 74, 76, 83, 85, 86, 90, 100, 101, 109, 115, 125, 130, 136, 176, 194, 199, 207, 210, 233, 257, 270, 280, 281, 287, 288, 293, 304, 307, 311, 320, 321, 332, 363, 371, 425, 463, 500, 504, 528, 534], "ζ = 1/2": [68, 71, 76, 79, 81, 83, 85, 98, 102, 104, 111, 118, 123, 131, 137, 174, 200, 205, 209, 212, 229, 251, 268, 278, 280, 287, 290, 293, 301, 308, 311, 318, 319, 332, 362, 371, 425, 463, 501, 505, 534, 537]}, "(0, 0, ζ)": {"ζ = 0": [0, 0, 0, 77, 80, 85, 88, 92, 99, 102, 111, 117, 126, 131, 134, 178, 191, 196, 202, 209, 236, 262, 272, 281, 284, 286, 288, 292, 304, 310, 313, 320, 323, 331, 363, 371, 424, 463, 499, 503, 522, 531], "ζ = 1/4*": [28, 37, 57, 69, 79, 83, 87, 92, 98, 103, 111, 115, 125, 132, 135, 175, 183, 193, 202, 214, 235, 263, 271, 280, 282, 287, 290, 292, 304, 311, 315, 319, 325, 329, 364, 372, 429, 462, 496, 507, 522, 532], "ζ = 1/2": [50, 55, 63, 66, 81, 85, 89, 92, 98, 103, 107, 114, 124, 128, 136, 169, 180, 189, 204, 215, 234, 264, 270, 278, 281, 287, 291, 293, 305, 311, 316, 322, 325, 328, 365, 373, 434, 462, 494, 509, 522, 533]}}, "density_of_states": {"bin_width_cm-1": 40, "percent_of_modes": [0, 10, 19, 7, 7, 7, 9, 17, 5, 5, 2, 2, 5, 5]}, "mean_frequency_cm-1": 243, "mean_frequency_by_element_cm-1": {"Cu": 122, "Ni": 165, "Si": 368, "S": 287}, "debye_temperature_of_the_mean_frequency_K": 466, "widest_gap_cm-1": 46, "branch_groups": [{"branches": 15, "range_cm-1": [0, 148], "kinetic_energy_percent": {"Cu": 65, "S": 18, "Ni": 13}}, {"branches": 5, "range_cm-1": [168, 218], "kinetic_energy_percent": {"S": 45, "Si": 26, "Cu": 21}}, {"branches": 1, "range_cm-1": [229, 241], "kinetic_energy_percent": {"S": 57, "Si": 28, "Cu": 11}}, {"branches": 13, "range_cm-1": [248, 336], "kinetic_energy_percent": {"S": 85}}, {"branches": 2, "range_cm-1": [361, 374], "kinetic_energy_percent": {"S": 92}}, {"branches": 1, "range_cm-1": [420, 434], "kinetic_energy_percent": {"S": 58, "Si": 42}}, {"branches": 1, "range_cm-1": [461, 464], "kinetic_energy_percent": {"Si": 57, "S": 43}}, {"branches": 2, "range_cm-1": [494, 513], "kinetic_energy_percent": {"Si": 60, "S": 40}}, {"branches": 2, "range_cm-1": [522, 540], "kinetic_energy_percent": {"Si": 61, "S": 39}}], "zero_point_energy_meV_per_atom": 45.1, "vibrational_free_energy_meV_per_atom": {"50 K": 45, "100 K": 42, "200 K": 27, "298 K": 3, "600 K": -110, "1000 K": -319}, "vibrational_entropy_J_per_K_mol_atoms": {"50 K": 2.7, "100 K": 8.5, "200 K": 19.3, "298 K": 27.5, "600 K": 43.6, "1000 K": 56.1}, "isochoric_heat_capacity_J_per_K_mol_atoms": {"50 K": 5.5, "100 K": 11.8, "200 K": 19.0, "298 K": 21.7, "600 K": 24.1, "1000 K": 24.6}, "isochoric_specific_heat_at_298_K_J_per_g_K": 0.513, "mean_on_site_force_constant_N_per_m": {"Cu": 71, "Ni": 118, "Si": 265, "S": 179}, "rms_displacement_along_one_axis_at_298_K_Å": {"Cu": 0.116, "Ni": 0.096, "Si": 0.082, "S": 0.087}, "rms_displacement_along_one_axis_at_0_K_Å": {"Cu": 0.052, "Ni": 0.047, "Si": 0.048, "S": 0.049}, "rms_displacement_by_axis_at_298_K_Å": {"Cu": {"a": 0.115, "b": 0.116, "c": 0.115}, "Ni": {"a": 0.093, "b": 0.101, "c": 0.093}, "Si": {"a": 0.082, "b": 0.082, "c": 0.081}, "S": {"a": 0.087, "b": 0.087, "c": 0.088}}}, "ground_state": {"method": "r²SCAN", "program": "dft", "energy_above_hull_meV_per_atom": 4, "magnetic_order": "antiferromagnetic"}, "notes_on_the_results": {"notes": ["With so small a gap the electrons are smeared by 0.15 eV, as a metal's are, which can put some of them across it.", "The band gap in r²SCAN is too small for Born charges, so the LO–TO splitting is left out near Γ, and the top of each band of modes may be too low. So may the highest frequency, and any gap between the bands may be too wide or not be real.", "The zone's boundary is listed only where a wave doubles the cell. The softest mode there has 62% of its kinetic energy on Cu and 30% on S, and moves the atoms mostly along b. Cu moves furthest.", "The forces are those of its calculated antiferromagnetic order at 0 K.", "The remaining notes are on the crystal's structure and ground state.", "The crystal's relaxation began in space group C2 with 14 atoms in the primitive cell, and didn't keep that symmetry.", "The pattern of the opposed spins is in doubt, since the order that was lowest in rougher runs seems to lack a change of structure by which the ground state gained.", "Calculated moments can open a gap as narrow as this crystal's in one that is really a metal, as r²SCAN's do in TaSe₂, though a real gap may also be wider."]}, "run_times": {"this_property": ["r²SCAN single point, 379 runs (spin-polarised): from 54 s (28 atoms, 96 k-points) to 5.5 min (56 atoms, 48 k-points) on 16 vCPUs (AMD EPYC), summing to 16 h.", "phonopy, phonon spectrum and thermal properties from given force constants (14 atoms): 3 s on 4 vCPUs (AMD EPYC).", "phonopy, phonon density of states from given force constants (14 atoms): 2 s on 4 vCPUs (AMD EPYC).", "phonopy, phonon dispersion from given force constants (14 atoms): 2 s on 4 vCPUs (AMD EPYC).", "Together these used 257 vCPU-hours."]}}